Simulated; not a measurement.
{"formula": "C12H6N18ORb2", "space_group": "C2/c", "property": "spin–orbit splittings at the band edges", "method": {"name": "r²SCAN with spin–orbit coupling", "program": "dft", "known_error": "In our tests on 11 semiconductors with no atom heavier than tellurium, r²SCAN's split-off energies were typically 5% under the measured ones (in Carrier and Wei, arXiv:cond-mat/0403409), while its gaps are usually too narrow, and its spin splittings have had only one test against measurement (Sakano et al., arXiv:1205.3005)."}, "notes": ["The bands, and so the gap, were made self-consistent with spin–orbit coupling, with no atom moved.", "The crystal has an inversion, which with time reversal keeps every level twofold, so no band's spins are split.", "Coordinates of k are in the reciprocal axes of the conventional cell.", "The remaining notes are on the crystal's structure and ground state.", "The gap in r²SCAN+rVV10 is typically 20 to 30% too narrow, by our tests."], "structure": {"cell": {"a": 19.989, "b": 5.003, "c": 21.23, "beta": 110.49}, "sites": [["Rb", "8f", 0.0928, 0.1686, 0.2175], ["C", "8f", 0.0206, 0.2833, 0.4528], ["C", "8f", 0.1222, 0.0703, 0.881], ["C", "8f", 0.1393, 0.3385, 0.5159], ["C", "8f", 0.2115, 0.102, 0.6135], ["C", "8f", 0.2289, 0.3646, 0.7949], ["C", "8f", 0.2382, 0.0577, 0.426], ["O", "4e", 0, 0.53, 0.25], ["N", "8f", 0.0378, 0.2021, 0.0643], ["N", "8f", 0.0639, 0.0567, 0.8426], ["N", "8f", 0.0819, 0.3973, 0.465], ["N", "8f", 0.1469, 0.1451, 0.5623], ["N", "8f", 0.1791, 0.3206, 0.747], ["N", "8f", 0.185, 0.1008, 0.9274], ["N", "8f", 0.1984, 0.4848, 0.5226], ["N", "8f", 0.2123, 0.0996, 0.1537], ["N", "8f", 0.2314, 0.2454, 0.3801], ["H", "8f", 0.0253, 0.3481, 0.7863], ["H", "8f", 0.1043, 0.0204, 0.5604], ["H", "8f", 0.1938, 0.365, 0.9873]], "relaxed_in": "r²SCAN+rVV10", "starting_structure": "a measured one from the Crystallography Open Database"}, "values": {"r²SCAN_gap_without_the_coupling_eV": 3.83, "r²SCAN_gap_with_the_coupling_eV": 3.83, "valence_top_at": "Γ", "conduction_bottom_at": "near k = (0.5, 0, 0)", "valence_spin_splitting_meV": 0, "valence_spin_splitting_coefficient_α_eV_Å": 0, "conduction_spin_splitting_meV": 0, "conduction_spin_splitting_coefficient_α_eV_Å": 0}, "ground_state": {"method": "r²SCAN+rVV10", "program": "dft", "energy_above_hull_meV_per_atom": 141, "magnetic_order": "none"}, "notes_on_the_results": {"notes": ["Without the coupling, neither edge is a threefold level that lies clear of the other bands, so no split-off energy is given."]}, "run_times": {"this_property": ["r²SCAN single point, 2 runs (78 atoms): 9 s (12 k-points) and 19 s (48 k-points) on 16 vCPUs (AMD EPYC).", "r²SCAN single point with band energies, 3 runs (78 atoms, 12 k-points): from 28 s (bands at 30 k-points) to 36 s (bands at 41 k-points) on 16 vCPUs (AMD EPYC), summing to 97 s.", "r²SCAN+SOC single point with band energies (78 atoms, 12 k-points, with a search for the band edges over many further k-points): 48 s on 16 vCPUs (AMD EPYC).", "Together these used 46 vCPU-minutes."]}}